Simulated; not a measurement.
{"formula": "LaPd3B", "space_group": "P4mm", "property": "plasma frequency and Fermi velocity", "method": {"name": "r²SCAN", "program": "The DFT code and BoltzTraP2 26.3.1", "known_error": "In our tests on 28 metals, its plasma frequencies missed the measured ones by 13% in the median and were mostly too high, most of all in the magnets Fe and FeSn, at 1.7 and 2.6 times the measured."}, "notes": ["BoltzTraP2 interpolated the bands from 225 irreducible k-points. The sums over the Fermi surface are at 300 K, without spin–orbit coupling. The plasma frequency is Drude's, unscreened. All electrons are taken to have one mean free path λ, which isn't calculated. Correlations that make electrons heavier are left out."], "structure": {"cell": {"a": 4.06, "c": 5.039}, "sites": [["La", "1a", 0, 0, 0], ["Pd", "1b", 0.5, 0.5, 0.1127], ["Pd", "2c", 0.5, 0, 0.508], ["B", "1b", 0.5, 0.5, 0.6817]], "relaxed_in": "r²SCAN", "starting_structure": "a calculated one from the Open Quantum Materials Database"}, "values": {"plasma_frequency_eV": 3.44, "rms_fermi_velocity_1e5_m_per_s": 6.37, "resistivity_times_mean_free_path_1e-16_ohm_m2": 30.5, "lowest_plasma_frequency_eV": 3.1, "highest_plasma_frequency_eV": 3.6, "resistivity_times_mean_free_path_along_best_axis_1e-16_ohm_m2": 27.8, "resistivity_times_mean_free_path_along_worst_axis_1e-16_ohm_m2": 38.0}, "ground_state": {"method": "r²SCAN", "program": "dft", "energy_above_hull_meV_per_atom": 48, "magnetic_order": "none"}, "notes_on_the_results": {"notes": ["The plasma frequency is 3.60 eV in the ab plane and 3.10 along c, with a root mean square of 3.44. On their own k-mesh, these sums have 0.19 states per eV and atom at the Fermi level.", "The resistivity times λ is 27.8 × 10⁻¹⁶ Ω m² in the ab plane and 38.0 along c, with a harmonic mean of 30.5."]}, "run_times": {"this_property": ["r²SCAN single point with band energies, 3 runs (5 atoms, 500 k-points): from 12 s (bands at 225 k-points) to 19 s (bands at 320 k-points) on 4 vCPUs, summing to 46 s.", "BoltzTraP2, band interpolation and Boltzmann transport, 2 runs (5 atoms, 3 bands): 5 s (100 irreducible k-points) and 6 s (225 irreducible k-points) on 4 vCPUs (AMD EPYC).", "Together these used 3.8 vCPU-minutes."]}}